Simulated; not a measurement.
{"subject": "Diffusion of one Co adatom on Mo(110) with Sb in a quarter of its top layer", "series": ["Adatoms on Mo(110) with Sb in a quarter of its top layer, in which the adatom changes", "Co adatoms on Mo(110), with a solute in a quarter of its top layer, in which the solute changes"], "substrate": "The cell has Mo₆₀Sb₄ and one adatom, in 10.89 × 10.89 Å at 109°, and is 22.2 Å high. It was cut from the bcc crystal (a = 3.143 Å in r²SCAN+rVV10), with close-packed rows along x, and its lowest 32 atoms are held. The added element's arrangement is a chosen model, p(2×2), and wasn't compared with others, such as mixed, clustered or misfitted ones. The clean slab was relaxed in each semilocal method, also from one random shake, which found nothing lower by over 0.02 eV. No other reconstruction was tried, whatever the real face does.", "method": {"r²SCAN+rVV10": "Plane-wave PAW in the DFT code, with a cutoff of 510 eV (the middle of a smooth one), 3 × 3 k-points centred on Γ, Gaussian smearing of 0.15 eV extrapolated to zero, and a dipole correction. Spin is collinear, with a free moment. Each site and saddle is converged to 0.03 eV/Å on DFT's own forces, and each saddle's DFT curvature along its path is negative or nearly zero, unless a doubt says otherwise. Forces had an SCF tolerance of 1e-6 eV an atom, which is looser than the default. Each energy had the default, and the program's search for lower electronic states.", "PBEsol": "Converged in the same way at its own lattice constant (-0.4%), with a cutoff of 420 eV. Its points began at r²SCAN+rVV10's, and it had no search of its own for other sites or paths.", "RPBE": "Converged in the same way at its own lattice constant (+1.0%), with a cutoff of 420 eV. Its points began at r²SCAN+rVV10's, and it had no search of its own for other sites or paths.", "search": "The learned potential PET-OMat-S v1.0.0, corrected to this case's 32 r²SCAN+rVV10 points, proposed the structures. From 14 unlike places it found 2 sites and traced 4 paths between sites, and 5 exchanges with one surface atom, of which DFT followed the lowest if it came within about 0.6 eV of the hops. Every energy here is DFT's, but which sites a saddle joins, and the stability of each point in other directions, rest on that corrected potential.", "left_out": "The energies have no zero-point or thermal part, and no spin–orbit coupling. The cell is neutral, and the surface has no defects but those named."}, "known_errors": ["No measurement on a strained, capped, alloyed or partly covered metal was compared. Against 87 measured barriers on flat faces, mostly of metals, r²SCAN+rVV10's median error is 26% (0.08 eV), more often too high than too low, which misses our mark of 20%. Between cases that share an adatom or a substrate and differ by over 0.1 eV, it has the right order in 169 of 186 pairs, with a mean error of 47% of the mean difference. The measurements have errors too, and those of different laboratories sometimes differ severalfold. On the 67 that all three have, the median errors are 25% in r²SCAN+rVV10, 26% in PBEsol and 19% in RPBE.", "Against 26 measured adsorption energies of metal atoms, nearly all on metals, r²SCAN+rVV10's median error is 26% (0.53 eV; always guessing the measured median gives 15%), and it binds too strongly in 21. That misses our mark of 10%.", "A harder search from other starts, begun on another potential, was made for 24 random cases of this sort. It changed none of 31 barriers by over 0.03 eV, and 2 more had a value in only one of the searches. Rearranged structures are only met by chance, and it met one over 0.1 eV below the usual search's lowest in 1 of those cases. In one its lowest site was 1.6 eV (20%) higher.", "In 15 random cases on flat metals, two more layers with a finer k-mesh and more vacuum changed barriers by a mean of 0.01 eV (2% of their mean size) and at most 0.03 eV, and adsorption energies by a mean of 0.04 eV (1% or less of their mean size) and at most 0.14 eV. In 1 case the larger cell gave no barrier. In one more the two cells' lowest sites were unlike structures, 2.8 eV apart.", "In 11 random cases on flat metals, a wider cell changed barriers by a mean of 0.01 eV (3% of their mean size) and at most 0.07 eV, and adsorption energies by a mean of 0.04 eV (1% of their mean size) and at most 0.11 eV. In one more the two cells' lowest sites were unlike structures, 1.1 eV apart."], "meanings": "An adsorption energy is from the clean slab and the free atom, and is negative where the atom binds. A barrier for hopping is the highest saddle on the lowest route that was found from the adatom's lowest site to a copy of it, less that site's energy. A structure counts as rearranged, and not as a site, if an atom of the slab has left its place, or if the adatom lies over 2 Å below where it would touch the slab from above (by covalent radii). In an exchange the adatom takes a surface atom's place, and that atom becomes the adatom. Its barrier also counts from the lowest site.", "doubts": ["Some of these results are doubtful; see the notes after them."], "energies_eV": {"barrier for hopping, in the easiest direction": {"r²SCAN+rVV10": 0.825, "PBEsol": 0.949, "RPBE": 0.877}, "barrier for exchange with a surface atom": {"RPBE": 0.244}, "adsorption energy": {"r²SCAN+rVV10": -3.52, "PBEsol": -4.492, "RPBE": -3.253}, "energy after an exchange, from the adatom's lowest site": {"r²SCAN+rVV10": -1.702}, "adsorption energy in the rearranged structure": {"r²SCAN+rVV10": -5.222}}, "not_found": ["The barrier for exchange with a surface atom isn't given in r²SCAN+rVV10 and PBEsol. Its saddle lies 0.31 and 0.28 eV above the lowest site, but it begins at another site, and in r²SCAN+rVV10 the lowest way to there that was traced takes about 0.38 eV."], "agreement_between_methods": ["The barrier for hopping spans 0.124 eV among these 3 methods, or 14% of their mean size.", "The adsorption energy spans 1.239 eV among these 3 methods, or 33% of their mean size.", "They agree on the sign of each energy that more than one of them gives."], "rates_per_second": {"about": "At 25, 100, 250 and 400 °C, for crossing one copy of that saddle from the site that its barrier counts from, by transition-state theory with no tunnelling or recrossing. Every method takes r²SCAN+rVV10's prefactors, which treat the adatom alone, on a held slab, as a quantum harmonic oscillator. The prefactors haven't been checked against measurements, and an error of 0.1 eV in a barrier changes a rate 49-fold at 25 °C and 5.6-fold at 400 °C.", "hopping, in the easiest direction": {"prefactor": "2.2e12, 2.2e12, 2.2e12, 2.2e12 (from vibrations of 2.2, 3.7 and 4.7 THz at the site, and 3.4 and 5.0 THz across the saddle)", "r²SCAN+rVV10": "2.5e-2, 1.6e1, 2.5e4, 1.5e6", "PBEsol": "2.0e-4, 3.4e-1, 1.6e3, 1.7e5", "RPBE": "3.3e-3, 3.2e0, 7.9e3, 6.0e5", "fastest_over_slowest": "1.2e2, 47, 16, 8.5"}, "exchange with a surface atom": {"prefactor": "2.2e12, 2.2e12, 2.2e12, 2.2e12 (assumed to be that for hopping in the easiest direction, so these rates may be tenfold off or more)", "RPBE": "1.7e8, 1.1e9, 9.9e9, 3.3e10"}}, "routes_in_r²SCAN+rVV10": {"barrier for hopping, in the easiest direction": "Routes of this height span the whole plane. On the corrected potential one of them has 2 moves, of 3.1 and 2.3 Å, and advances by (5.4, 0.0) Å."}, "sites_and_saddles_in_r²SCAN+rVV10": {"lowest site": {"place": "0.3 Å from a long bridge (the lattice's own site)", "nearest_neighbours_A": "1 Mo at 2.46, 1 Mo at 2.47, 1 Mo at 2.60", "height_over_the_clean_slab's_outermost_atom_A": 1.23, "most_displaced_atom_of_the_slab": "Mo, by 0.14 Å", "adatom's_Bader_charge_e": -0.15, "adatom's_Hirshfeld_moment_muB": 1.99, "cell's_moment_muB": 1.77, "change_in_the_work_function_eV": -0.2, "atoms_around_the_adatom_A": "Co 0.00 0.00 0.00; Mo 0.72 1.56 -1.75; Mo -1.24 -1.20 -1.76; Mo 1.57 -1.11 -1.75; Sb -2.05 1.46 -1.28; Mo -0.31 0.23 -3.87; Sb -0.25 -3.72 -1.20; Sb 3.42 1.49 -1.22"}, "saddle of the hop": {"energy_over_the_lowest_site_eV": 0.825, "place": "0.5 Å from a short bridge", "nearest_neighbours_A": "1 Mo at 2.35, 1 Sb at 2.58", "height_over_the_clean_slab's_outermost_atom_A": 1.63, "most_displaced_atom_of_the_slab": "Sb, by 0.14 Å", "adatom's_Bader_charge_e": 0.0, "adatom's_Hirshfeld_moment_muB": 2.07, "cell's_moment_muB": 1.51, "change_in_the_work_function_eV": -0.29, "adatom's_rough_share_of_the_motion_along_the_path": 0.95, "atoms_around_the_adatom_A": "Co 0.00 0.00 0.00; Mo -0.90 0.03 -2.17; Sb 1.92 0.05 -1.72; Mo -0.01 -2.53 -2.16; Mo 0.90 2.57 -2.17; Mo -1.81 2.59 -2.18; Sb -3.59 0.02 -1.65"}, "saddle of the exchange, whose barrier isn't given": {"energy_over_the_lowest_site_eV": 0.31, "nearest_neighbours_A": "1 Mo at 2.40, 1 Sb at 2.45, 2 Mo at 2.45", "height_over_the_clean_slab's_outermost_atom_A": 0.76, "most_displaced_atom_of_the_slab": "Sb, by 1.50 Å, with its neighbours 1 Co at 2.45, 1 Mo at 2.74, 2 Mo at 2.80 Å", "adatom's_Bader_charge_e": -0.27, "adatom's_Hirshfeld_moment_muB": 1.61, "cell's_moment_muB": 1.24, "change_in_the_work_function_eV": 0.06, "adatom's_rough_share_of_the_motion_along_the_path": 0.47, "atoms_around_the_adatom_A": "Co 0.00 0.00 0.00; Mo -1.17 -1.65 -1.29; Sb 1.40 1.98 0.31; Mo 1.61 -1.30 -1.31; Mo -1.77 1.08 -1.31; Mo -0.12 -0.17 -3.40; Mo -0.09 3.71 -1.30; Mo 3.53 1.15 -1.30"}, "end of the exchange": {"energy_over_the_lowest_site_eV": -1.702, "nearest_neighbours_A": "1 Sb at 2.48, 1 Mo at 2.48, 2 Mo at 2.59, 1 Mo at 2.60, 2 Mo at 2.72, 2 Mo at 2.89", "height_over_the_clean_slab's_outermost_atom_A": -0.74, "most_displaced_atom_of_the_slab": "Sb, by 1.80 Å, with its neighbours 1 Co at 2.48, 1 Mo at 2.83, 2 Mo at 2.90 Å", "place": "in the place of the atom that it pushed out", "adatom's_Bader_charge_e": -0.43, "adatom's_Hirshfeld_moment_muB": 1.54, "cell's_moment_muB": 1.68, "change_in_the_work_function_eV": 0.12, "atoms_around_the_adatom_A": "Co 0.00 0.00 0.00; Sb 0.70 0.98 2.17; Mo -0.87 -1.23 -1.97; Mo 0.99 1.40 -1.95; Mo 0.94 -2.41 0.18; Mo -2.59 0.08 0.18; Mo 2.70 0.11 0.26; Mo -0.79 2.59 0.26; Mo 1.83 -1.16 -1.92; Mo -1.71 1.33 -1.92; Mo -1.74 -2.46 0.15; Mo 1.87 2.65 0.21; Mo 0.06 0.09 -4.16"}, "other site 1": {"energy_over_the_lowest_site_eV": 0.133, "nearest_neighbours_A": "1 Mo at 2.34, 1 Sb at 2.48, 2 Mo at 2.59", "height_over_the_clean_slab's_outermost_atom_A": 1.13, "most_displaced_atom_of_the_slab": "Sb, by 0.90 Å", "adatom's_Bader_charge_e": -0.23, "adatom's_Hirshfeld_moment_muB": 1.73, "cell's_moment_muB": 1.7, "change_in_the_work_function_eV": -0.09, "atoms_around_the_adatom_A": "Co 0.00 0.00 0.00; Mo -0.93 -1.31 -1.70; Sb 1.40 1.99 -0.48; Mo 1.85 -0.81 -1.62; Mo -1.38 1.47 -1.62; Mo 0.11 0.16 -3.80; Mo 0.04 -3.75 -1.68; Mo -3.55 -1.20 -1.68"}}, "clean_surface": {"work_function_eV": {"r²SCAN+rVV10": 4.38, "PBEsol": 4.37, "RPBE": 4.13}, "top_layer's_d_band_centre_from_the_Fermi_level_eV": {"r²SCAN+rVV10": {"Mo": -0.26}}}, "free_atom": {"moment_muB": {"r²SCAN+rVV10": 3.0, "PBEsol": 3.0, "RPBE": 3.0}}, "notes_on_the_results": {"doubts": ["The search met a structure in which the atom has gone beneath the surface, or displaced or reacted with its atoms, and which is 1.70 eV lower in r²SCAN+rVV10. So any barriers are those of a metastable adatom, and the barrier to that structure, which isn't given in r²SCAN+rVV10, may be lower.", "The methods give the adatom unlike spins at its lowest site, with 2.0 μB in r²SCAN+rVV10, 1.0 μB in PBEsol and 0.2 μB in RPBE."]}, "run_times": ["r²SCAN+rVV10 relaxation of a bulk metal in the DFT code (1 atoms): 9 s on 8 vCPUs (AMD EPYC).", "r²SCAN+rVV10 relaxation of a clean slab (64 atoms): 667 s on 16 vCPUs (AMD EPYC).", "search for sites and paths on the learned potential PET-OMat-S v1.0.0 (65 atoms): 369 s on 8 vCPUs (AMD EPYC).", "r²SCAN+rVV10 single points that steer the search in the DFT code, 6 runs (65 atoms): 324 to 1,119 s each on 16 vCPUs (AMD EPYC, Intel Xeon).", "search for sites and paths on the learned potential PET-OMat-S v1.0.0, corrected to the DFT points so far, 4 runs (65 atoms): 250 to 402 s each on 8 vCPUs (AMD EPYC).", "r²SCAN+rVV10 points that settle a minimum, and its search for lower states, in the DFT code, 3 runs (65 atoms): 633 to 2,254 s each on 16 vCPUs (Intel Xeon).", "r²SCAN+rVV10 points that settle a saddle, and its search for lower states, in the DFT code, 2 runs (65 atoms): 1,363 to 2,352 s each on 16 vCPUs (Intel Xeon).", "r²SCAN+rVV10 single point of a clean slab, with the search for lower states, in the DFT code (64 atoms): 1,529 s on 16 vCPUs (AMD EPYC 9755).", "r²SCAN+rVV10 states of a free atom in the DFT code (1 atoms): 152 s on 8 vCPUs (AMD EPYC).", "r²SCAN+rVV10 single points for the adatom's vibrations in the DFT code, 2 runs (65 atoms): 1,290 to 1,766 s each on 16 vCPUs (Intel Xeon, Intel Xeon 6975P-C).", "PBEsol relaxation of a bulk metal in the DFT code (1 atoms): 7 s on 8 vCPUs (AMD EPYC).", "PBEsol relaxation of a clean slab, 2 runs (64 atoms): 40 to 296 s each on 16 vCPUs (AMD EPYC).", "PBEsol single point of a clean slab, with the search for lower states, in the DFT code (64 atoms): 336 s on 16 vCPUs (AMD EPYC).", "PBEsol states of a free atom in the DFT code (1 atoms): 26 s on 8 vCPUs (AMD EPYC).", "PBEsol points that settle a minimum, and its search for lower states, in the DFT code, 2 runs (65 atoms): 471 to 887 s each on 16 vCPUs (AMD EPYC, Intel Xeon).", "PBEsol points that settle a saddle, and its search for lower states, in the DFT code, 2 runs (65 atoms): 532 to 785 s each on 16 vCPUs (AMD EPYC).", "RPBE relaxation of a bulk metal in the DFT code (1 atoms): 7 s on 8 vCPUs (AMD EPYC).", "RPBE relaxation of a clean slab, 2 runs (64 atoms): 37 to 339 s each on 16 vCPUs (AMD EPYC).", "RPBE single point of a clean slab, with the search for lower states, in the DFT code (64 atoms): 314 s on 16 vCPUs (AMD EPYC).", "RPBE states of a free atom in the DFT code (1 atoms): 30 s on 8 vCPUs (AMD EPYC).", "RPBE points that settle a minimum, and its search for lower states, in the DFT code, 2 runs (65 atoms): 453 to 1,297 s each on 16 vCPUs (AMD EPYC, Intel Xeon).", "RPBE points that settle a saddle, and its search for lower states, in the DFT code, 2 runs (65 atoms): 544 to 1,397 s each on 16 vCPUs (AMD EPYC, Intel Xeon)."]}